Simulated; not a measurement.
{"formula": "Tl4HgPu3O12", "space_group": "Im-3m", "property": "effective masses", "method": {"name": "r²SCAN without spin–orbit coupling or phonons, as the bare bands' conductivity masses, averaged over each edge's carriers at 300 K", "program": "The DFT code and BoltzTraP2 26.3.1", "known_error": "We have no test on magnets or on f bands, whose masses depend strongly on the functional."}, "notes": ["The distance to the next band is the least at one k-point, among the states within 0.1 eV of the edge.", "A density-of-states mass is that of one band with both spins which would hold as many carriers.", "The moments are held in their order, which a real crystal may have lost at 300 K. Another order, even of nearly the same energy, can halve or double a heavy mass.", "The calculated cell is nearly 4 copies of a smaller one. That folds the bands, so the next band can be the same one, brought from another wavevector.", "In reality an actinide's 5f bands are much changed by spin–orbit coupling and by correlation, which are left out, so the figures for any edge that is made of them are only a rough guide.", "The remaining notes are on the crystal's structure and ground state.", "A partly filled 5f shell has several states in r²SCAN, and a calculation can end in one that is up to 0.1 eV per atom above the lowest, with another gap and another ranking of the magnetic orders.", "r²SCAN puts the filled 5f levels of plutonium too high and the empty ones too low, so the real gap may be much wider than r²SCAN's, as it was by 1.5 to 2 eV in our tests of three dioxides.", "With spin–orbit coupling a gap in r²SCAN is usually too narrow, so it needn't be nearer the real one than the gap without.", "r²SCAN can choose the wrong magnetic order, or give one to a crystal that really has none."], "caution": "Some of these results are doubtful; see the notes after them.", "structure": {"cell": {"a": 8.601}, "sites": [["Tl", "8c", 0.25, 0.25, 0.25], ["Hg", "2a", 0, 0, 0], ["Pu", "6b", 0, 0.5, 0.5], ["O", "12d", 0.25, 0, 0.5], ["O", "12e", 0.2775, 0, 0]], "relaxed_in": "r²SCAN", "starting_structure": "a calculated one from the Alexandria database"}, "values": {"electron_mass_mₑ": 0.79, "electron_density_of_states_mass_mₑ": 0.77, "effective_density_of_conduction_states_at_300_K_per_cm3": 1.7e+19, "distance_to_the_next_conduction_band_of_its_spin_eV": 0.33, "distance_to_the_conduction_bottom_of_the_other_spin_eV": 1.09, "hole_mass_mₑ": 1.5, "hole_density_of_states_mass_mₑ": 1.4, "effective_density_of_valence_states_at_300_K_per_cm3": 4.1e+19, "distance_to_the_next_valence_band_of_its_spin_eV": 0.21, "distance_to_the_valence_top_of_the_other_spin_eV": 0.79}, "ground_state": {"method": "r²SCAN", "program": "dft", "energy_above_hull_meV_per_atom": 120, "magnetic_order": "ferromagnetic"}, "notes_on_the_results": {"notes": ["Spin–orbit coupling, which is left out, takes much of r²SCAN's gap, so the real masses may be far from these, and even several times lighter.", "The gap of these bands, 0.12 eV, is well under HSE06's, 1.33, so their edges may be other states than the real ones, or have other shapes.", "The remaining notes are on the crystal's structure and ground state.", "The ground state's moments on plutonium are the spins alone, without the orbital moments that spin–orbit coupling brings. The real moments on plutonium, and their order, may be quite different, or they may vanish.", "The gap depends on the magnetic order: on the k-points of the final runs in r²SCAN, an order with opposed spins at +3.9 meV per Pu has a gap about 0.5 eV wider than the given order's."]}, "run_times": {"this_property": ["r²SCAN single point with band energies, 5 runs (20 atoms, 108 k-points, spin-polarised): from 33 s (bands at 16 k-points) to 72 s (bands at 320 k-points) on 16 vCPUs, summing to 3.8 min.", "BoltzTraP2, band interpolation and Boltzmann transport (20 atoms, 6 bands, 114 irreducible k-points): 4 s on 4 vCPUs (Intel Xeon).", "Together these used 61 vCPU-minutes."]}}